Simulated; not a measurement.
{"formula": "BiTaO4", "space_group": "Pnna", "property": "relaxed structure and ground state", "method": {"name": "rev-vdW-DF2", "program": "VASP 6.6.1", "in_general": "The crystal is relaxed with density functional theory in VASP, a plane-wave PAW code, using rev-vdW-DF2, a nonlocal van der Waals functional, with spin. DFT starts from a learned potential's guess (PET-MAD or PET-OMat) where that lies near the starting structure, and from the starting structure too where the guess goes far. A few collinear magnetic orders are tried wherever a moment survives, and the relaxation keeps the starting symmetry unless such an order lowers it. All this is at 0 K, for perfectly ordered crystals, without zero-point energy, spin–orbit coupling or a Hubbard U. VASP gives the energies, forces and stresses, and our own optimiser moves the atoms and the cell, with the stress corrected for the finite cutoff.", "caveats": ["Spin–orbit coupling, which is left out, may narrow this gap. In our tests on 266 insulators with bismuth, pooled over methods from PBE and r²SCAN to hybrids and G₀W₀, it took 0.45 eV off the gap in the median, and up to 1.7."]}, "structure": {"cell": {"a": 5.687, "b": 11.805, "c": 4.997}, "sites": [["Bi", "4c", 0.25, 0, 0.2256], ["Ta", "4d", 0.6372, 0.25, 0.25], ["O", "8e", 0.0845, 0.098, 0.9128], ["O", "8e", 0.142, 0.6944, 0.0061]], "relaxed_in": "rev-vdW-DF2", "starting_structure": "a measured one from the Crystallography Open Database", "before_relaxation": {"space_group": "Pnna", "cell": {"a": 5.638, "b": 11.773, "c": 4.961}, "sites": [["Bi", "4c", 0.25, 0, 0.2208], ["Ta", "4d", 0.6371, 0.25, 0.25], ["O", "8e", 0.081, 0.093, 0.906], ["O", "8e", 0.136, 0.697, 0.037]]}}, "values": {"volume_Å3_per_atom": 13.98, "density_g_per_cm3": 8.99, "formation_energy_eV_per_atom": -2.368, "band_gap_eV": 2.97, "least_direct_gap_eV": 3.01, "magnetic_order": "none"}, "measured": ["Measured at an unlisted temperature: a = 5.638 Å, b = 11.773 Å and c = 4.961 Å (Lee et al., Journal of Solid State Chemistry 174, 310, 2003; COD 1532721). The relaxed volume is 1.9% larger. In the measured cell, the relaxed fractional coordinates put every atom within 0.16 Å of its measured place."], "notes_on_the_results": {"notes": ["Relaxed BiTaO₄: space group Pnna, 24 atoms in the primitive cell, 13.98 Å³ per atom, 8.99 g/cm³", "Neighbours: Bi has 6 O (2 at 2.16, 2 at 2.33 and 2 at 2.73 Å). Ta has 6 O (2 at 1.91, 2 at 1.99 and 2 at 2.11 Å) [TaO₆ octahedron, uneven bonds, angles 81 to 98°]. O1 has 1 Ta at 1.99 Å and 2 Bi at 2.16 and 2.33 Å. O2 has 2 Ta at 1.91 and 2.11 Å (141° apart) and 1 Bi at 2.73 Å. The shortest Bi–Bi distance is 3.63 Å, Bi–Ta 3.68 Å and Ta–Ta 3.79 Å.", "DFT ends in this structure both from the starting structure and from a learned potential's guess.", "Formation energy: −2.368 eV per atom, from rhombohedral Bi (space group R-3m), bcc Ta (space group Im-3m) and O₂ molecules.", "Magnetism: no moments survive from a start with parallel spins.", "Band gap (rev-vdW-DF2): 2.97 eV, indirect, from Γ to a point near k = (0.19, 0, 0). At their nearest, the two edges' k-points lie 0.21 Å⁻¹ apart. The least direct gap is 3.01 eV, at Γ. Spin–orbit coupling, which is left out, may narrow this gap. In our tests on 266 insulators with bismuth, pooled over methods from PBE and r²SCAN to hybrids and G₀W₀, it took 0.45 eV off the gap in the median, and up to 1.7. Here k is in the reciprocal axes of the conventional cell."]}, "run_times": {"this_calculation": ["VASP, rev-vdW-DF2 single point, 3 runs (24 atoms): from 2.8 min (18 k-points, spin-polarised, light settings) to 3.2 min (60 k-points) on 32 vCPUs (AMD EPYC), summing to 9.2 min.", "The learned potential PET-OMat, finite-difference Hessian to precondition DFT's relaxation, 2 runs (24 atoms): 11 to 13 s each on 4 vCPUs (AMD EPYC).", "VASP, rev-vdW-DF2 relaxation, 2 runs (24 atoms): 5.3 min (18 k-points, 4 steps) and 11 min (12 k-points, 7 steps) on 32 vCPUs (AMD EPYC).", "VASP, rev-vdW-DF2 single point with band energies (24 atoms, 24 k-points, bands at 81 k-points): 8.7 min on 32 vCPUs (AMD EPYC).", "Together these used 18 vCPU-hours."]}}